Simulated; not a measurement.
{"formula": "LiOsO2F2", "space_group": "P2_1/c", "property": "refractive index and optical absorption", "method": {"name": "r²SCAN by independent particles, moved to HSE06's gap, without excitons, local fields, phonons or spin–orbit coupling", "program": "dft", "known_error": "We have no test on magnets, and in our tests on 54 other crystals with direct gaps over 1.2 eV, it missed the refractive index measured below the gap by 3% on average."}, "notes": ["Spin–orbit coupling, which is left out, may change the gap and this spectrum.", "The onsets share the error of HSE06's gap. In our one test on a magnet of a 4d or 5d metal HSE06's gap was about 2 eV wider than the measured one, and in 44 magnetic insulators of 3d metals it missed by 0.7 eV on average.", "The remaining notes are on the crystal's structure and ground state.", "With spin–orbit coupling a gap in r²SCAN is usually too narrow, so it needn't be nearer the real one than the gap without.", "The magnetic orders were compared without spin–orbit coupling, which is strong on Os, and can change which is lowest.", "r²SCAN can choose the wrong magnetic order, or give one to a crystal that really has none."], "caution": "Some of these results are doubtful; see the notes after them.", "values": {"refractive_index_at_long_wavelengths": 2.7, "electronic_permittivity": 7.31, "refractive_index_at_589_nm": 4.37, "refractive_index_at_589_nm_by_polarisation": {"nearly perpendicular to the bc plane": 2.81, "along b": 4.15, "at 5° from c": 5.68}, "birefringence_at_long_wavelengths": 0.851, "birefringence_at_589_nm": 2.877, "abbe_number": null, "onset_of_direct_absorption_at_1_per_μm_eV": 2.07, "onset_above_band_gap_eV": 0.12, "onset_of_direct_absorption_at_10_per_μm_eV": 2.11, "direct_absorption_at_589_nm_per_μm": 9.2, "efficiency_of_an_ideal_solar_cell_0.5_μm_thick_by_direct_absorption_percent": 19.8}, "structure": {"cell": {"a": 7.455, "b": 4.978, "c": 7.079, "beta": 101.98}, "sites": [["Li", "4e", 0.1448, 0.2321, 0.3478], ["Os", "4e", 0.3346, 0.7401, 0.1975], ["O", "4e", 0.3134, 0.6092, 0.939], ["O", "4e", 0.448, 0.0737, 0.8072], ["F", "4e", 0.0925, 0.5642, 0.1934], ["F", "4e", 0.1931, 0.0646, 0.0905]], "relaxed_in": "r²SCAN", "starting_structure": "a guess, made by putting other elements into another crystal's structure, and relaxing or resizing it with learned potentials"}, "ground_state": {"method": "r²SCAN", "program": "dft", "energy_above_hull_meV_per_atom": 9, "magnetic_order": "antiferromagnetic"}, "notes_on_the_results": {"notes": ["Every transition is moved up by 1.15 eV, which makes the least direct gap 2.07 eV, as in HSE06. The band gap in HSE06 is 1.96 eV, and without phonons nothing is absorbed between the two.", "The transition across r²SCAN's least direct gap is weak: its Kane energy 2|p|²/m is 0.09 eV, as a mean over polarisations. Several states lie at each end, and the Kane energy is summed over those at one end. No transition at that point up to 3.0 eV higher has a mean Kane energy of 1 eV. But absorption is strong just above that gap, so the transition across the least direct gap doesn't describe the edge.", "The polarisations' onsets lie close together: their spread, from where one reaches 1 per μm to where all do, is 0.04 eV.", "Up to 9 eV, the mean ε₂, smoothed by 0.1 eV, has peaks of 13 at 2.8 eV and 4.3 at 5.4 eV.", "Light of 589 nm lies above the direct gap, so the index there is the real part of a complex one, which we haven't tested and which can change fast with the wavelength. The mean index doesn't rise from 656 nm to 486, where it is 3.44 and 3.40, so it has no Abbe number.", "Sunlight (AM1.5G) offers 15.6 mA/cm² above the band gap of 1.96 eV, of which a film 500 nm thick on a mirror, with no reflection at its front, absorbs 13.0 by direct transitions. With only the radiative loss of a perfect absorber with that gap, a film's efficiency would be 19.8%. That is as uncertain as the absorption near the edge.", "The shift exceeds the gap that it corrects, so the strength of the absorption near the edge is uncertain. Where that absorption is strong, the index is uncertain too, even at long wavelengths. In a magnet one shift for all transitions is crude, and those within an ion's own shell, which colour many such crystals, are missing. If p, d or f levels of Os form a band edge, spin–orbit coupling mixes them, which can brighten a weak or forbidden transition, though not one that parity forbids.", "The remaining notes are on the crystal's structure and ground state.", "The crystal lies 9 meV per atom above another structure of this formula, one from our own calculations in space group I4_1md.", "The ground state's band edges weren't searched for again with spin–orbit coupling, so its gap with that may be too wide.", "Without a U, the gap in r²SCAN of a compound with moments on an open d shell can be several times too narrow."]}, "run_times": {"this_property": ["HSE06 single point with band energies (48 atoms, 18 k-points, bands at 10 k-points, spin-polarised): 2.1 min on 32 vCPUs (Intel Xeon).", "r²SCAN single point with independent-particle optics (48 atoms, 80 k-points, 40-point k-mesh for the optics, 341 bands, k·p interpolation between the k-points, spin-polarised): 5.2 min on 16 vCPUs (Intel Xeon).", "r²SCAN single point with independent-particle optics (48 atoms, 80 k-points, 1 k-point for the optics, 99 empty bands, spin-polarised): 4.5 min on 16 vCPUs (Intel Xeon).", "Together these used 3.7 vCPU-hours."]}}